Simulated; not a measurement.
{"formula": "CaMg3Si4O12", "space_group": "C2", "property": "orbital make-up of the electronic states", "method": {"name": "r²SCAN, with Löwdin's projections of the states", "program": "our DFT code", "known_error": "In our tests on 61 crystals, our DFT code and VASP agreed within 0.05 eV on a centre and 1 point on a share nine times in ten, but another choice of orbitals often changes a share by 10 to 60% of itself, and typically moves a centre by 0.1 eV, or by 0.3 for an early metal's d and 0.7 for a metal's p."}, "notes": ["Our DFT code projects the states on free atoms' orbitals, made orthogonal by Löwdin's method, and our own script averages over energy, so counts and shares are approximate.", "A shell's centre is the mean energy of the middle 80% of its filled states, over all its element's atoms, and its marks are the means around their 10% and 90% points. Its count includes its share of the bonds, so a formally empty shell has one too.", "What a shell has below the lowest energy that is counted, as in the 2s bands of N, O and F, is left out, so its count can be short.", "Energies are from the valence-band top, and states are counted down to −12 eV. A shell may have gaps between its marks, so its centre is a mean and needn't be a level. Weight in a distant band can pull a mark far out, and the centre too.", "The shares of the highest filled and the lowest empty state are means over any states that are degenerate with them. Those within 0.3 eV can differ, since a flatter band nearby can outweigh that state.", "The empty d shell of Ca is projected on for the shares, and not for the counts.", "The d shell of Ca is wide enough to take in part of the neighbours' states, so its weight in the filled states can be too high.", "The remaining notes are on the crystal's structure and ground state.", "The gap in r²SCAN is typically 20 to 30% too narrow, by our tests."], "caution": "Some of these results are doubtful; see the notes after them.", "structure": {"cell": {"a": 9.721, "b": 8.889, "c": 5.247, "beta": 107.2}, "sites": [["Ca", "2a", 0, 0.0005, 0], ["Mg", "2a", 0, 0.6086, 0], ["Mg", "2b", 0, 0.447, 0.5], ["Mg", "2b", 0, 0.7966, 0.5], ["Si", "4c", 0.2068, 0.2908, 1.0033], ["Si", "4c", 0.2103, 0.1064, 0.5109], ["O", "4c", 0.1157, 0.6105, 0.3944], ["O", "4c", 0.1199, 0.7896, 0.8969], ["O", "4c", 0.1231, 0.4432, 0.8887], ["O", "4c", 0.1388, 0.9467, 0.4226], ["O", "4c", 0.1476, 0.2179, 0.2443], ["O", "4c", 0.1495, 0.1699, 0.7521]], "relaxed_in": "r²SCAN", "starting_structure": "a calculated one from the Materials Project"}, "values": {"filled_shells": {"Si 3p": {"electrons_per_atom": 0.9, "centre_eV": -4.23, "lower_mark_eV": -6.7, "upper_mark_eV": -1.7}, "O 2p": {"electrons_per_atom": 5.3, "centre_eV": -2.41, "lower_mark_eV": -5.6, "upper_mark_eV": -0.5}}, "shares_within_0.3_eV_of_the_valence_band_top_percent": {"O 2p": 96, "Si 3p": 1, "Ca 3d": 1, "the rest": 2}, "shares_within_0.3_eV_of_the_conduction_band_bottom_percent": {"O 2p": 3, "Ca 3d": 2, "Si 3p": 1, "the rest": 93}, "shares_of_the_highest_filled_state_percent": {"O 2p": 97, "Si 3p": 1, "the rest": 2}, "shares_of_the_lowest_empty_state_percent": {"Ca 3d": 2, "O 2p": 1, "Si 3p": 1, "the rest": 96}}, "ground_state": {"method": "r²SCAN", "program": "our DFT code", "energy_above_hull_meV_per_atom": 16, "magnetic_order": "none"}, "notes_on_the_results": {"notes": ["The rest of the states lies in shells that aren't named, such as most elements' outer s, or in no orbital, as between the atoms. At the conduction-band bottom it is so large that the named shells are a poor description. Most metals' empty p shells aren't projected on, so their neighbours' counts and shares take in part of that weight."]}, "run_times": {"this_property": ["Our DFT code, r²SCAN single point with density of states, 2 runs (20 atoms, 80 k-points, 891-point k-mesh for the density of states): 36 to 44 s each on 16 vCPUs (AMD EPYC).", "Of these, the runs added for the analysis of the shells (methods run: r²SCAN) used 9.6 vCPU-minutes.", "Of these, the runs added for the analysis of the band edges (methods run: r²SCAN) used 12 vCPU-minutes.", "A calculation may also rest on runs that weren't added for it."]}}